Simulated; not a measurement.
{"formula": "Dy3Sc2S7", "space_group": "C2/m", "property": "optical response and colour of a metal", "method": {"name": "r²SCAN", "program": "our DFT code", "known_error": "In our tests on 21 metals, its reflectance near 633 nm missed the measured one by 4 percentage points in the median, but by 19 to 28 in copper, TiN and AuAl₂, and in an earlier test by 38 in VN."}, "notes": ["The spectrum is that of independent particles, without local fields or spin–orbit coupling. The free electrons' damping isn't calculated, but taken as 0.1 eV. The transitions between bands are smeared by 0.1 eV, and their lifetimes, which would smooth peaks and dips, are left out.", "A reflectance is a flat surface's at normal incidence, and the colour is that of its mirror reflection in daylight. They and ε are means over polarisations. The film is free-standing and has that mean ε, and the sunlight is AM1.5G. The sphere is far smaller than the wavelength, and a value for a range is a mean over photon energy. The dip is the lowest clear local minimum from 390 to 750 nm, and its place is only rough.", "The 4f electrons of Dy are held in the core, so every transition from or to them is missing.", "The lowest plasmon is taken as the first energy at which ε₁ rises through zero with an ε₂ under 2, or under 5 if that zero is sharp. The strongest peak of energy loss can lie far higher.", "The remaining notes are on the crystal's structure and ground state.", "A real form can lie above another if it is made at high pressure or temperature. DFT can also misrank two forms, as r²SCAN puts rutile above anatase, and hcp Co above bcc.", "Dy is calculated as trivalent, with its 4f electrons held in the core, so their moment and levels are left out. Its PAW file is pslibrary's, regenerated with an added f projector that was set by agreement with VASP."], "caution": "The crystal's structure or ground state is in some doubt; see the notes after the results.", "structure": {"cell": {"a": 12.402, "b": 3.732, "c": 11.359, "beta": 105.11}, "sites": [["Dy", "2a", 0, 0, 0], ["Dy", "4i", 0.3034, 0, 0.201], ["Sc", "4i", 0.111, 0, 0.4289], ["S", "2d", 0, 0.5, 0.5], ["S", "4i", 0.033, 0, 0.7766], ["S", "4i", 0.2635, 0, 0.6381], ["S", "4i", 0.3379, 0, 0.9463]], "relaxed_in": "r²SCAN", "starting_structure": "a calculated one from the Materials Project"}, "values": {"unscreened_plasma_energy_of_free_electrons_eV": 2.05, "least_unscreened_plasma_energy_over_polarisations_eV": 0.74, "polarisation_of_plasmon_and_onset": "in the direction in which the crystal conducts best", "lowest_plasmon_eV": 1.17, "interband_onset_eV": 0.73, "width_of_clear_window_above_plasmon_eV": 0.0, "reflectance_percent": {"450 nm": 23, "550 nm": 19, "633 nm": 15, "650 nm": 14}, "permittivity_at_633_nm": {"ε1": 5.0, "ε2": 0.67}, "dip_in_reflectance": {"wavelength_nm": 690, "reflectance_percent": 14}, "interband_ε2": {"0.5 eV": 4.0, "0.75 eV": 3.6, "1 eV": 4.2, "1.25 eV": 4.2, "1.5 eV": 3.0, "2 eV": 0.54, "3 eV": 0.97, "5 eV": 7.9}, "colour_CIELAB": {"L*": 50, "a*": -3, "b*": -9, "C*": 9}, "sunlight_absorbed_by_an_opaque_piece_percent": 76, "daylight_through_a_10_nm_film_percent": 87, "width_of_hyperbolic_range_eV": 0.68, "absorption_of_a_small_sphere_in_water_um2_per_um3": {"400 to 700 nm": 1.7, "700 to 1350 nm": 8.7}, "mean_interband_ε2_from_800_to_2500_nm": 3.9}, "ground_state": {"method": "r²SCAN", "program": "our DFT code", "energy_above_hull_meV_per_atom": 7, "magnetic_order_without_4f_moments": "none"}, "notes_on_the_results": {"notes": ["The free electrons' plasma energy is 2.05 eV (3.1 along b, 1.5 at 4° from a and 0.7 nearly perpendicular to the ab plane). The plasmon is given for light polarised in the direction in which the crystal conducts best. With the transitions between bands, the lowest plasmon lies at 1.17 eV, where that polarisation's ε₁ rises through zero and ε₂, with the free electrons' part, is 1.9.", "Up to 8 eV, the mean ε₂ of the transitions between bands has local peaks of 4.8 at 1.1 eV and 8.8 at 4.6 eV. For light polarised in the direction in which the crystal conducts best, the ε₂ of the transitions between bands first reaches 1 at 0.73 eV. It is over 1 at the plasmon, so no clear window, in which it would stay under 1, opens there.", "At 633 nm, depending on the polarisation, the reflectance runs from 11 to 19%, a contrast of 8 points.", "Between 0.5 and 5 eV, a small sphere of it in water absorbs with its most prominent peak at 0.95 eV, where its cross-section for each volume is 16 μm² per μm³ and ε is −3.1 + 2.5i for the polarisation that absorbs most. By 5 eV that cross-section has risen further, to 31. The sphere's plasmon needs ε₁ near −3.5 and a small ε₂.", "From 0.3 eV, the lowest energy that is looked at, to 0.98 eV the crystal is hyperbolic: ε₁ is negative for one polarisation and positive for another, and in both larger in size than ε₂. The loss matters least at 0.56 eV, where ε is −22 + 5.8i along b and 9.8 + 3.2i at 45° from c. Its upper end is set by the negative ε₁, and just beyond it ε is −2.4 + 2.4i along b.", "The remaining notes are on the crystal's structure and ground state.", "Another structure of this formula, one built by analogy with a form of Ho₃Sc₂S₇, in space group Cm, lies 7 meV per atom below the crystal."]}, "run_times": {"this_property": ["Our DFT code, r²SCAN single point with independent-particle optics (12 atoms, 240 k-points, 98 empty bands): 17 min on 16 vCPUs (AMD EPYC)."]}}